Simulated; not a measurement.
{"material": "amorphous SiO₂/largely crystalline HfO₂ with an oxide layer of 75% Ga and 25% Nb", "family": "dipole layers between amorphous silica and largely crystalline hafnia", "design": {"dopant": "Nb", "codopant": "Ga", "share": 75}, "added_cations_1e14_per_cm2": {"Ga": 5.44, "Nb": 1.81}, "method": "Learned potentials made this structure. NEP89 quenched the two films, and PET-MAD relaxed them, and then, with every mass set to 25 u, melted the middle of the stack at 5000 K, held it at 3200 K for 4.5 ps, cooled it to 1400 K in 9 ps and then to 100 K, and relaxed it. r²SCAN at 500 eV (PAW, Γ point, dipole correction) then relaxed it for up to 12 steps, towards 0.12 eV/Å. Atoms tagged 0 stayed where the potentials put them, and those tagged 2 moved as one body. The undoped stacks' and crystalline oxides' values were calculated beforehand in the DFT code, with the same PAW files. A threshold shift is the vacuum step of a blank, which is the same stack with a layer of HfO₂, less this stack's.", "check_against_measurements": "This method missed its check: for six elements, differences between mean shifts were 0.32 V off, where 0.25 was allowed and predicting no change gives 0.44. That supports a large change's direction, and not its size. The other quantities are unchecked. No measured shift was compared for Ga. No measured shift was compared for Nb.", "limits": "There is no silicon channel, gate metal or fixed charge, and the layer was put at the interface by hand. The potentials have no explicit long-range electrostatics. PET-MAD's energies favour large dipoles more than r²SCAN's do, so it probably exaggerates differences between layers. The slab's free faces can set its gap. The melt's height is fixed by an assumed volume for each oxide, which the added thickness mostly repeats.", "note": "This is one small glass. Its step scatters from glass to glass by 0.6 to 1.2 V, depending on the layer, so only the mean of many is a prediction. A state's shares are as the DFT code divides it among the atoms, and another division would give other shares.", "zero_of_the_shifts": "The blank only adds HfO₂ to HfO₂, which should shift nothing, yet its vacuum step lies 0.26 ± 0.05 V from that of the stack with no layer, for an unknown cause. So the zero of these shifts is unsure by about that much, and those from the blank were mostly more negative than the measured ones.", "threshold_shift_of_all_cells_V": {"mean": 0.107, "standard_error": 0.062, "cells": 126, "mean_from_the_stack_with_no_layer": 0.369}, "r2SCAN": {"vacuum_step_hafnia_less_silica_eV": -1.075, "slab_gap_eV": 2.927, "highest_filled_state_shares": {"Si": 0.0, "O": 0.96, "Hf": 0.04, "Ga": 0.0, "Nb": 0.0}, "lowest_empty_state_shares": {"Si": 0.0, "O": 0.32, "Hf": 0.04, "Ga": 0.04, "Nb": 0.6}, "threshold_shift_V": -0.192, "largest_force_left_eV_per_angstrom": 0.646, "dopants": {"Ga": {"effective_coordination_number": 4.4, "oxygen_bond_angstrom": 1.891, "share_of_its_oxygens_on_Si": 0.09, "share_of_its_oxygens_on_Hf": 0.87}, "Nb": {"effective_coordination_number": 4.92, "oxygen_bond_angstrom": 1.935, "share_of_its_oxygens_on_Si": 0.2, "share_of_its_oxygens_on_Hf": 0.7}}, "Si_O_Si_bridges": 42, "oxygens_on_one_Si": 12, "O_O_bonds": 0}, "structure_from_the_learned_potentials": {"cell_angstrom": [10.5, 10.5, 29.0], "elements": "Si O Si O O O O O O Si O O Si O O O Si O O O Si O O O Si O O O O O Si O Si Si Si Si Si Si O O O O O Si Si O O O Si O O Si O Si Si O O Si O Si O O O O Si O O O O O Si O O O O Hf O O O O Hf O O Hf O Hf Hf O O O O O Hf O Hf O Hf O Hf Hf Hf O Hf O Hf O Hf O Hf O O Hf O O Hf O Hf O O O O O O Hf Hf Hf Hf O O O O Hf O O O O O O O O O Hf O O O O Ga O O Nb O Ga O Ga O Ga O Ga O O O O O O Ga Nb", "tags": "1101011001111011100000001111101011110001110010010010100110011011100100011222211212221212111121121112121222112221121122111211122112222222111122121111111111111111111111", "positions_angstrom": [[7.541, 4.145, 17.973], [7.678, 4.334, 11.943], [9.562, 9.841, 6.671], [3.226, 6.616, 12.344], [8.583, 8.67, 6.063], [3.769, 2.816, 11.134], [5.395, 0.713, 11.357], [3.155, 3.699, 8.227], [9.185, 4.072, 5.967], [6.786, 4.962, 10.751], [3.232, 0.544, 9.77], [9.697, 1.468, 17.366], [7.946, 7.468, 9.732], [2.905, 9.26, 7.959], [3.609, 8.68, 10.747], [7.742, 5.856, 9.765], [2.734, 9.495, 9.6], [1.441, 1.63, 7.662], [7.373, 2.01, 6.146], [2.531, 6.176, 7.676], [7.741, 3.559, 6.598], [5.068, 5.57, 7.956], [2.299, 7.861, 5.736], [6.284, 1.317, 8.418], [3.87, 1.184, 11.12], [1.444, 3.144, 10.002], [9.514, 7.846, 9.923], [7.214, 8.107, 11.037], [10.084, 9.292, 12.167], [8.574, 0.166, 7.688], [9.48, 0.159, 12.805], [7.752, 3.458, 8.253], [3.715, 8.155, 12.302], [6.872, 2.576, 9.32], [6.44, 7.278, 12.214], [6.767, 1.32, 12.017], [7.122, 0.737, 7.161], [2.515, 6.272, 6.059], [0.587, 4.054, 7.682], [2.813, 8.823, 13.54], [5.741, 6.007, 11.43], [3.231, 5.268, 10.103], [2.121, 0.061, 5.758], [1.067, 1.28, 6.093], [1.76, 6.048, 12.611], [4.037, 5.784, 5.582], [10.129, 0.573, 5.759], [1.229, 9.117, 10.098], [3.575, 5.255, 8.511], [0.416, 9.106, 7.183], [1.832, 4.407, 12.163], [7.108, 8.424, 6.762], [7.392, 6.677, 13.365], [5.492, 5.781, 6.396], [1.964, 9.177, 6.633], [1.606, 6.034, 14.233], [7.889, 0.244, 12.52], [1.657, 3.068, 8.398], [7.347, 8.009, 8.322], [2.652, 3.909, 10.802], [0.705, 6.946, 11.758], [6.373, 9.893, 6.603], [5.256, 8.233, 12.769], [5.974, 3.799, 9.941], [0.137, 8.307, 10.991], [0.985, 2.749, 5.384], [1.237, 5.369, 5.511], [7.515, 1.943, 10.675], [6.233, 7.219, 6.13], [6.572, 4.59, 6.07], [0.334, 4.105, 6.081], [8.426, 2.75, 14.841], [4.852, 2.217, 17.317], [2.276, 8.317, 21.795], [0.513, 3.383, 23.61], [4.025, 7.203, 22.082], [5.771, 5.796, 21.596], [6.585, 4.036, 19.344], [3.891, 1.76, 19.936], [7.53, 0.576, 23.547], [5.762, 2.014, 19.177], [4.021, 3.387, 23.609], [0.52, 0.574, 23.553], [4.019, 1.952, 22.084], [7.674, 1.648, 19.89], [0.525, 7.2, 22.089], [9.384, 8.017, 19.392], [7.517, 3.386, 23.606], [7.62, 7.066, 19.972], [0.383, 7.897, 15.482], [2.119, 1.72, 17.561], [0.375, 1.927, 19.854], [9.268, 4.536, 23.184], [4.182, 1.109, 15.096], [5.898, 6.035, 19.413], [2.264, 0.54, 21.599], [2.304, 7.862, 15.567], [1.563, 4.356, 19.031], [7.948, 4.791, 13.837], [2.267, 4.535, 23.184], [1.948, 0.589, 19.53], [5.769, 3.068, 21.789], [5.846, 2.443, 15.341], [4.018, 5.827, 23.55], [0.515, 1.95, 22.082], [4.032, 8.635, 23.61], [2.626, 0.331, 14.184], [5.803, 7.798, 18.253], [5.77, 4.537, 23.178], [7.525, 8.636, 23.608], [5.776, 8.32, 21.787], [4.942, 5.34, 16.321], [0.647, 7.138, 19.993], [9.268, 5.796, 21.603], [2.239, 6.1, 19.356], [2.455, 7.328, 17.641], [9.278, 9.788, 23.18], [9.279, 8.318, 21.795], [7.19, 2.827, 17.108], [8.201, 9.6, 18.627], [6.303, 4.42, 14.974], [0.53, 8.633, 23.616], [4.04, 6.784, 15.505], [3.957, 0.423, 17.111], [0.26, 3.182, 18.205], [7.521, 1.952, 22.078], [5.778, 9.785, 23.179], [9.107, 4.204, 18.3], [5.734, 0.173, 18.392], [5.773, 0.543, 21.596], [7.516, 5.828, 23.556], [7.525, 7.203, 22.083], [4.022, 0.576, 23.552], [2.266, 3.064, 21.798], [9.274, 0.543, 21.592], [2.262, 5.792, 21.6], [0.92, 3.979, 16.354], [3.945, 3.744, 15.54], [4.023, 7.104, 19.962], [3.188, 9.788, 18.704], [0.519, 5.825, 23.561], [2.277, 9.785, 23.184], [0.203, 9.904, 19.46], [9.267, 3.07, 21.79], [10.072, 4.261, 13.548], [6.272, 2.113, 13.355], [9.162, 0.566, 19.572], [7.77, 8.476, 16.061], [9.657, 0.189, 14.466], [8.722, 1.251, 15.784], [6.978, 0.553, 15.946], [3.981, 8.176, 18.304], [9.071, 5.744, 15.346], [0.54, 2.831, 13.084], [2.932, 0.702, 12.314], [9.255, 7.434, 16.078], [4.897, 9.245, 16.514], [0.248, 5.105, 15.073], [4.275, 5.336, 18.227], [6.822, 5.522, 17.435], [9.582, 7.078, 17.806], [1.615, 2.12, 14.451], [10.347, 1.419, 12.253], [2.401, 9.854, 15.956], [2.412, 2.905, 16.03], [6.677, 9.288, 17.304]]}, "structure_after_r2SCAN": {"cell_angstrom": [10.5, 10.5, 29.0], "elements": "Si O Si O O O O O O Si O O Si O O O Si O O O Si O O O Si O O O O O Si O Si Si Si Si Si Si O O O O O Si Si O O O Si O O Si O Si Si O O Si O Si O O O O Si O O O O O Si O O O O Hf O O O O Hf O O Hf O Hf Hf O O O O O Hf O Hf O Hf O Hf Hf Hf O Hf O Hf O Hf O Hf O O Hf O O Hf O Hf O O O O O O Hf Hf Hf Hf O O O O Hf O O O O O O O O O Hf O O O O Ga O O Nb O Ga O Ga O Ga O Ga O O O O O O Ga Nb", "tags": "1101011001111011100000001111101011110001110010010010100110011011100100011222211212221212111121121112121222112221121122111211122112222222111122121111111111111111111111", "positions_angstrom": [[7.296, 4.375, 17.612], [7.6, 4.384, 11.89], [9.562, 9.841, 6.671], [3.258, 6.773, 12.26], [8.583, 8.67, 6.063], [3.752, 2.922, 11.131], [5.283, 0.775, 11.334], [3.155, 3.699, 8.227], [9.185, 4.072, 5.967], [6.743, 5.039, 10.698], [3.198, 0.675, 9.667], [9.423, 1.727, 17.266], [7.958, 7.53, 9.728], [2.905, 9.26, 7.959], [3.573, 8.83, 10.687], [7.761, 5.92, 9.769], [2.688, 9.623, 9.56], [1.441, 1.63, 7.662], [7.373, 2.01, 6.146], [2.531, 6.176, 7.676], [7.741, 3.559, 6.598], [5.068, 5.57, 7.956], [2.299, 7.861, 5.736], [6.284, 1.317, 8.418], [3.783, 1.299, 11.049], [1.43, 3.169, 9.993], [9.506, 7.959, 9.922], [7.171, 8.225, 10.962], [10.019, 9.364, 12.209], [8.574, 0.166, 7.688], [9.292, 0.177, 12.832], [7.752, 3.458, 8.253], [3.653, 8.328, 12.242], [6.84, 2.605, 9.305], [6.355, 7.429, 12.118], [6.664, 1.348, 11.973], [7.122, 0.737, 7.161], [2.515, 6.272, 6.059], [0.587, 4.054, 7.682], [2.674, 9.001, 13.412], [5.714, 6.118, 11.354], [3.218, 5.311, 10.08], [2.121, 0.061, 5.758], [1.067, 1.28, 6.093], [1.801, 6.162, 12.507], [4.037, 5.784, 5.582], [10.129, 0.573, 5.759], [1.172, 9.327, 10.095], [3.575, 5.255, 8.511], [0.416, 9.106, 7.183], [1.813, 4.577, 12.106], [7.108, 8.424, 6.762], [7.324, 6.866, 13.286], [5.492, 5.781, 6.396], [1.964, 9.177, 6.633], [1.675, 6.167, 14.12], [7.719, 0.214, 12.476], [1.657, 3.068, 8.398], [7.347, 8.009, 8.322], [2.589, 3.987, 10.818], [0.753, 7.118, 11.698], [6.373, 9.893, 6.603], [5.202, 8.405, 12.694], [5.951, 3.854, 9.89], [0.123, 8.448, 10.982], [0.985, 2.749, 5.384], [1.237, 5.369, 5.511], [7.456, 1.974, 10.67], [6.233, 7.219, 6.13], [6.572, 4.59, 6.07], [0.334, 4.105, 6.081], [8.747, 2.872, 14.477], [4.748, 2.451, 17.126], [2.003, 8.656, 21.545], [0.24, 3.722, 23.36], [3.752, 7.542, 21.832], [5.497, 6.136, 21.346], [6.267, 4.206, 18.925], [3.569, 2.059, 19.703], [7.256, 0.916, 23.297], [5.467, 2.192, 19.059], [3.748, 3.726, 23.359], [0.246, 0.913, 23.303], [3.745, 2.291, 21.834], [7.408, 1.938, 19.645], [0.252, 7.539, 21.839], [9.108, 8.385, 19.183], [7.243, 3.725, 23.356], [7.325, 7.394, 19.724], [0.098, 7.597, 15.228], [1.877, 2.035, 17.361], [0.108, 2.266, 19.62], [8.994, 4.875, 22.933], [3.802, 1.371, 14.913], [5.648, 6.295, 19.147], [1.99, 0.879, 21.348], [2.095, 8.049, 15.355], [1.258, 4.714, 18.877], [7.765, 5.001, 13.75], [1.994, 4.874, 22.934], [1.66, 0.905, 19.296], [5.495, 3.407, 21.538], [5.466, 2.691, 15.114], [3.744, 6.166, 23.3], [0.242, 2.289, 21.831], [3.758, 8.974, 23.36], [2.246, 0.56, 13.998], [5.535, 8.035, 17.97], [5.497, 4.876, 22.928], [7.251, 8.975, 23.358], [5.502, 8.659, 21.537], [4.69, 5.602, 16.092], [0.386, 7.496, 19.749], [8.995, 6.135, 21.353], [1.979, 6.451, 19.146], [2.193, 7.616, 17.408], [9.005, 10.127, 22.929], [9.005, 8.657, 21.545], [7.165, 3.156, 16.527], [7.903, 9.915, 18.318], [6.0, 4.613, 14.7], [0.256, 8.972, 23.366], [3.868, 7.118, 15.345], [3.657, 0.724, 16.92], [0.013, 3.559, 17.983], [7.247, 2.291, 21.827], [5.504, 10.124, 22.929], [8.811, 4.47, 18.12], [5.39, 0.375, 18.235], [5.499, 0.882, 21.346], [7.243, 6.168, 23.306], [7.251, 7.542, 21.833], [3.748, 0.916, 23.302], [1.993, 3.403, 21.548], [9.0, 0.882, 21.342], [1.988, 6.131, 21.35], [0.658, 4.363, 16.173], [3.671, 3.995, 15.381], [3.785, 7.421, 19.713], [2.852, 10.07, 18.48], [0.246, 6.164, 23.31], [2.003, 10.124, 22.934], [-0.101, 10.226, 19.21], [8.994, 3.409, 21.54], [9.925, 4.745, 13.362], [6.221, 2.2, 13.296], [8.932, 0.949, 19.257], [7.465, 8.682, 15.837], [9.346, 0.234, 14.515], [8.453, 1.5, 15.689], [6.706, 0.793, 15.797], [3.728, 8.492, 18.034], [8.728, 5.788, 15.391], [-0.2, 2.976, 13.374], [2.774, 0.814, 12.178], [8.864, 7.544, 15.908], [4.548, 9.531, 16.317], [0.05, 5.666, 14.915], [4.003, 5.623, 17.99], [6.56, 5.78, 17.152], [9.313, 7.425, 17.623], [1.261, 2.332, 14.396], [10.162, 1.462, 12.356], [2.009, 10.044, 15.731], [2.086, 3.235, 15.817], [6.393, 9.554, 17.061]]}, "run_times": ["melt and quench of 2 cells with the learned potential PET-MAD, 64 runs (166 atoms): 2,062 to 4,913 s each on 4 vCPUs (AMD EPYC, Intel Xeon).", "r²SCAN relaxation, 128 runs (166 atoms): 105 to 1,262 s each on 16 vCPUs (AMD EPYC, Intel Xeon).", "HSE06 single point, 4 runs (166 atoms): 441 to 734 s each on 16 vCPUs (AMD EPYC)."]}